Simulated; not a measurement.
{"formula": "La4O4Se3", "space_group": "Amm2", "property": "second-order optical susceptibility", "method": {"name": "r²SCAN perturbation theory to third order, for the electrons at low frequency with the ions held", "program": "The DFT code, with our own scripts for the figures over directions", "known_error": "In our tests on 17 crystals with gaps over 1.5 eV in r²SCAN, a main entry was typically 15% from the one measured with infrared light and at worst 3 times it, in NaNO₂, and small entries were far rougher."}, "notes": ["The response has local fields but no excitons, and keeps r²SCAN's own gap, which is about 2.4 eV on its k-mesh, though a mesh can miss the band edges.", "d is half of χ⁽²⁾, in Voigt's notation with x, y and z along a, b and c. Symmetry, and Kleinman's at low frequency, gives the entries that aren't listed, and all change sign in the inverted crystal.", "A powder's d is Kurtz and Perry's root mean square over orientations, which ignores phase matching. The largest d is a size, without its sign.", "The remaining notes are on the crystal's structure and ground state.", "The gap in r²SCAN is typically 20 to 30% too narrow, by our tests."], "structure": {"cell": {"a": 8.57, "b": 4.107, "c": 13.242}, "sites": [["La", "2a", 0, 0, 0], ["La", "2b", 0.5, 0, 0.0174], ["La", "4c", 0.2368, 0, 0.6844], ["O", "2a", 0, 0, 0.5864], ["O", "2b", 0.5, 0, 0.6148], ["O", "4c", 0.2439, 0, 0.0892], ["Se", "2a", 0, 0, 0.3105], ["Se", "4c", 0.3549, 0, 0.3568]], "relaxed_in": "r²SCAN", "starting_structure": "a measured one from the Crystallography Open Database"}, "values": {"powder_d_pm_per_V": 30.8, "largest_d_with_pump_and_harmonic_polarised_alike_pm_per_V": 55.1, "light_polarised_for_that_d": "at θ = 54° from z and φ = 0° from x", "d_pm_per_V": {"d31": -47.4, "d33": -2.32, "d32": 0.47}, "refractive_indices_for_light_polarised": {"along a": 3.319, "along b": 2.313, "along c": 2.234}, "miller_ratio_pm_per_V": 0.135}, "ground_state": {"method": "r²SCAN", "program": "dft", "energy_above_hull_meV_per_atom": 0, "magnetic_order": "none"}, "notes_on_the_results": {"notes": ["Miller's ratio is the powder's d over the cube of the mean linear susceptibility. The run bounds its own numerical error at 0.01 pm/V in an entry of d."]}, "run_times": {"this_property": ["r²SCAN DFPT Raman tensors and χ⁽²⁾ with their ground state (11 atoms, 108 k-points, 864-point k-mesh for the density and further k-points of its own for the field's response): 9.1 min on 16 vCPUs (AMD EPYC)."]}}